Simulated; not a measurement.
{"formula": "Mn2ScSe3", "space_group": "C2/m", "property": "magnetocrystalline anisotropy and orbital moments", "method": {"name": "r²SCAN with spin–orbit coupling, in the projected form, by second variation, summed by tetrahedra, without the spins' canting", "program": "dft", "known_error": "On 20 ferromagnetic metals in our tests, given their measured structures and orders, it had the measured easy direction for 16 and the anisotropy constant within a factor of two for 10, but another order can reverse its sign. r²SCAN has no unique form for spins that can tilt. On 60 random magnets with small cells, in the DFT code but with smearing, older PAW data and coarser k-meshes, the spin–orbit part in its multicollinear form, which we trust less, differed from the projected form's by a median of 21%, and had the other sign for 6."}, "notes": ["These values belong to the calculated collinear order, which may well not be the real one, and another order would have others.", "The anisotropy is for 0 K, and includes the dipolar energy. We haven't tested the orbital moments against measurements.", "The remaining notes are on the crystal's structure and ground state.", "Without a U, r²SCAN can turn an insulating sulfide or selenide with moments into a metal, as r²SCAN did GaV₄S₈ in our tests, though most such metals had no gap in HSE06 either.", "r²SCAN can give a metal moments that are too large, or that the real one lacks, and can choose the wrong order.", "r²SCAN's large moments on Mn made several metals' volumes over 5% too large in our tests."], "values": {"anisotropy_constant_MJ_per_m3": 0.086, "anisotropy_energy_meV_per_magnetic_atom": 0.032, "easy_axis": "b", "hard_axis": "[−0.82 0 1]", "direction_is_clear_of_the_k_point_error": true, "orbital_moments_μB": {"spins along b": {"Mn1": 0.018, "Mn2": 0.018, "Sc1": -0.008, "Sc2": -0.009}, "spins along [0.56 0 1]": {"Mn1": 0.019, "Mn2": 0.018, "Sc1": -0.003, "Sc2": -0.004}}}, "structure": {"cell": {"a": 14.156, "b": 3.851, "c": 9.175, "beta": 104.7}, "sites": [["Mn", "4i", 0.1657, 0, 0.8326], ["Mn", "4i", 0.331, 0, 0.6629], ["Sc", "2a", 0, 0, 0], ["Sc", "2d", 0, 0.5, 0.5], ["Se", "4i", 0.0301, 0, 0.3054], ["Se", "4i", 0.3052, 0, 0.36], ["Se", "4i", 0.3596, 0, 0.9736]], "relaxed_in": "r²SCAN", "starting_structure": "a calculated one from the Alexandria database"}, "ground_state": {"method": "r²SCAN", "program": "dft", "energy_above_hull_meV_per_atom": 78, "magnetic_order": "ferrimagnetic", "kind_of_order_is_decided_in_this_method": false}, "notes_on_the_results": {"notes": ["In the calculated order, spins are opposed in all of the Mn1–Mn2 pairs at 3.12 Å and in none of the Mn2–Mn2 pairs at 3.80 Å. An element's sites are numbered as they come in the structure. The real crystal's pattern can be another.", "Spin–orbit coupling is added to the collinear state by second variation. In r²SCAN the spin moments within atomic spheres are Mn1 4.25, Mn2 −4.25, Sc1 −0.22, Sc2 0.23 μB.", "The easiest direction is b. Spins along [0.56 0 1] cost 0.0324 meV per magnetic atom more, and along [−0.82 0 1], the hardest, 0.2207. The barrier between the first two is K = 0.086 MJ/m³, to within about 0.001 from the k-points and how they are summed.", "In meV per magnetic atom, the energy along [0.56 0 1] less that along b is made of +0.0023 from spin–orbit coupling in second variation with smearing, −0.0003 from removing the smearing and +0.0305 from the dipolar fields between the atoms (without a sample's shape). Half the change in each element's spin–orbit energy is Mn +0.0021, Sc +0.0032, Se −0.0033. That splits what two elements cause together equally between them, and would add up to the first part if second order were exact.", "Orbital moments are means over a site's atoms, projected on orthogonalised (Löwdin) atomic orbitals, in second variation, and positive where parallel to the atom's spin.", "The dipolar part is summed over the spin density of the run without spin–orbit coupling. It leaves out each atom's field on itself, taking an atom to be all the points that lie nearest to it. With touching spheres as the atoms, it would be +0.0304 meV per magnetic atom, in place of +0.0305.", "In its projected form, r²SCAN sees the spin density only along the direction that is being tested, so a tilt of the spins away from that direction has no exchange field. Symmetry lets the spins cant when they lie along some of these directions. The projected form leaves out the energy of that canting, which can exceed the whole anisotropy, and reverse its sign.", "The finest k-mesh has 1,536 points. The directions' energies are summed on it by tetrahedra, which have no smearing but converge more slowly with the k-mesh. The density, the spin and orbital moments and the elements' shares have a Gaussian smearing of 0.1 eV. The PAW data and the cutoff, of 528 eV, are the defaults of the DFT code.", "The remaining notes are on the crystal's structure and ground state.", "Its opposed Mn moments are equal, as in an antiferromagnet, and it counts as ferrimagnetic only because no symmetry relates their sites."]}, "run_times": {"this_property": ["r²SCAN single point (12 atoms, 192 k-points, spin-polarised): 39 s on 8 vCPUs (Intel Xeon).", "NumPy and SciPy, dipolar sum over the spin density: 9 s on 8 vCPUs (Intel Xeon).", "r²SCAN single point with force-theorem magnetic anisotropy, continued from the converged state (12 atoms, 192 k-points, 1,536-point k-mesh for the non-self-consistent bands, spin-polarised): 7.1 min on 8 vCPUs (Intel Xeon).", "Together these used 63 vCPU-minutes."]}}